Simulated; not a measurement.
{"formula": "SrYCu2", "space_group": "P4/mmm", "property": "electric field gradients and quadrupole couplings", "method": {"name": "r²SCAN", "program": "dft", "known_error": "In our tests on 74 crystals, 83 quadrupole couplings of various elements lay typically 10% from the measured ones, and within 25% four times in five, though small ones can be far off."}, "notes": ["The gradients are for atoms at rest. Vzz is the tensor's principal value of largest size. A coupling is the size of eQVzz/h, for the isotope's tabulated quadrupole moment Q (Stone, IAEA, INDC(NDS)-0833, 2021)."], "caution": "Some of these results are doubtful; see the notes after them.", "structure": {"cell": {"a": 3.615, "c": 7.236}, "sites": [["Sr", "1a", 0, 0, 0], ["Y", "1b", 0, 0, 0.5], ["Cu", "2h", 0.5, 0.5, 0.3072]], "relaxed_in": "r²SCAN", "starting_structure": "a guess, made by putting other elements into a known structure and scaling its cell"}, "values": {"sites": {"Sr": {"Vzz_1e21_V_per_m2": -5.09, "asymmetry": 0.0, "isotope": "87Sr", "quadrupole_coupling_size_MHz": 37.6, "highest_NQR_line_MHz": 6.26}, "Y": {"Vzz_1e21_V_per_m2": 5.53, "asymmetry": 0.0}, "Cu": {"Vzz_1e21_V_per_m2": -2.6, "asymmetry": 0.0, "Vzz_axis": "along c (towards a neighbouring Cu)", "isotope": "63Cu", "quadrupole_coupling_size_MHz": 13.8, "highest_NQR_line_MHz": 6.91}}}, "ground_state": {"method": "r²SCAN", "program": "dft", "energy_above_hull_meV_per_atom": 110, "magnetic_order": "none"}, "notes_on_the_results": {"notes": ["By Löwdin's projections, Cu's d orbitals hold 9.73 electrons, and dxy + dx²−y² − (dxz + dyz)/2 − dz² is −0.01, with z along the axis of Vzz. These counts move charge from anions to cations, so they compare only between sites with like neighbours, and to about 0.03 electron. A positive imbalance makes Vzz more positive, but uneven p orbitals, which aren't counted, often outweigh it.", "At Sr and Y, a coarser mesh of k-points may change the gradient by up to a quarter, or by 0.04 × 10²¹ V/m² where it is small."]}, "run_times": {"this_property": ["r²SCAN single point with electric field gradients (4 atoms, 10,580 k-points): 18 s on 16 vCPUs (AMD EPYC).", "r²SCAN single point with electric field gradients (4 atoms, 4,096 k-points): 29 s on 4 vCPUs (AMD EPYC).", "r²SCAN single point (4 atoms, 2,250 k-points): 27 s on 4 vCPUs (AMD EPYC).", "Together these used 8.5 vCPU-minutes."]}}